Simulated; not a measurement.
{"formula": "C12H17Cl3N2Pd", "space_group": "P-1", "property": "refractive index and optical absorption", "method": {"name": "r²SCAN+rVV10 by independent particles, moved to HSE06's gap, without excitons, local fields, phonons or spin–orbit coupling", "program": "dft", "known_error": "In our tests on three crystals of molecules or rare-gas atoms the refractive index was 6 to 9% too high, partly because their relaxed cells are denser than the measured ones."}, "notes": ["If this gap lies between the filled and the empty d levels of Pd, excitations within that shell can absorb light far below it.", "The onsets rest on HSE06's gap, which is too narrow in such crystals, and leave out excitons, which lower a real edge and so take back much of that error, or reverse it. In our two tests, that gap lay 0.3 and 0.4 eV above the measured edge of absorption.", "Coordinates of k are in the reciprocal axes of the conventional cell.", "The remaining notes are on the crystal's structure and ground state.", "In a crystal of molecules, the gap in r²SCAN+rVV10 was typically 35 to 45% narrower than by G₀W₀ in our tests."], "caution": "Some of these results are doubtful; see the notes after them.", "values": {"refractive_index_at_long_wavelengths": 1.81, "electronic_permittivity": 3.26, "refractive_index_at_589_nm": 1.86, "refractive_index_at_589_nm_by_polarisation": {"at 26° from b": 1.72, "at 24° from a": 1.86, "at 61° from c": 1.99}, "birefringence_at_long_wavelengths": 0.233, "birefringence_at_589_nm": 0.276, "abbe_number": 20, "onset_of_direct_absorption_at_1_per_μm_eV": 3.97, "onset_above_band_gap_eV": 0.02, "onset_of_direct_absorption_at_10_per_μm_eV": 4.15, "direct_absorption_at_589_nm_per_μm": 0, "efficiency_of_an_ideal_solar_cell_0.5_μm_thick_by_direct_absorption_percent": 0.0}, "structure": {"cell": {"a": 7.578, "b": 10.366, "c": 10.493, "alpha": 116.05, "beta": 101.31, "gamma": 90.37}, "sites": [["N", "2i", 0.1504, 0.381, 0.2432], ["N", "2i", 0.2804, 0.6336, 0.2368], ["H", "2i", 0.0081, 0.33, 0.3714], ["H", "2i", 0.0912, 0.1809, 0.2391], ["H", "2i", 0.0409, 0.2965, 0.0194], ["H", "2i", 0.1013, 0.741, 0.8151], ["H", "2i", 0.1532, 0.546, 0.0166], ["H", "2i", 0.1907, 0.9585, 0.2652], ["H", "2i", 0.2146, 0.2028, 0.0678], ["H", "2i", 0.1964, 0.7733, 0.5164], ["H", "2i", 0.2715, 0.129, 0.5262], ["H", "2i", 0.2795, 0.9426, 0.7786], ["H", "2i", 0.2992, 0.4448, 0.456], ["H", "2i", 0.3089, 0.3276, 0.9406], ["H", "2i", 0.3832, 0.3017, 0.3189], ["H", "2i", 0.3892, 0.5894, 0.0543], ["H", "2i", 0.4202, 0.4809, 0.3437], ["H", "2i", 0.449, 0.3903, 0.116], ["H", "2i", 0.4679, 0.2731, 0.7297], ["Pd", "2i", 0.0483, 0.5804, 0.2756], ["C", "2i", 0.0281, 0.281, 0.2605], ["C", "2i", 0.1738, 0.311, 0.0901], ["C", "2i", 0.2824, 0.5442, 0.084], ["C", "2i", 0.3133, 0.39, 0.0567], ["C", "2i", 0.325, 0.4047, 0.3473], ["C", "2i", 0.3226, 0.0202, 0.3125], ["C", "2i", 0.3318, 0.8294, 0.5642], ["C", "2i", 0.3698, 0.1144, 0.4595], ["C", "2i", 0.377, 0.9243, 0.7112], ["C", "2i", 0.4212, 0.7205, 0.3206], ["C", "2i", 0.4505, 0.0011, 0.2292], ["C", "2i", 0.4569, 0.8101, 0.4767], ["Cl", "2i", 0.0491, 0.1997, 0.701], ["Cl", "2i", 0.2323, 0.4853, 0.7027], ["Cl", "2i", 0.3933, 0.8772, 0.0465]], "relaxed_in": "r²SCAN+rVV10", "starting_structure": "a measured one from the Crystallography Open Database"}, "ground_state": {"method": "r²SCAN+rVV10", "program": "dft", "energy_above_hull_meV_per_atom": 196, "magnetic_order": "none"}, "notes_on_the_results": {"notes": ["Every transition is moved up by 1.15 eV, which makes the least direct gap 3.96 eV, as in HSE06. That is also its band gap, to within 0.02 eV.", "The transition across r²SCAN+rVV10's least direct gap, at the zone-boundary point k = (0.5, −0.5, 0), is weak: its Kane energy 2|p|²/m is 0.05 eV, as a mean over polarisations. The first transition at that point whose mean Kane energy is 1 eV or more lies 0.87 eV higher.", "Some polarisation reaches 1 per μm at 3.96 eV, and at 4.05 eV all of them do, a spread of 0.08 eV. The first polarisation lies at 52° from c and the last at 29° from c, 80° apart.", "Up to 11 eV, the mean ε₂, smoothed by 0.1 eV, has 5 peaks, of which the lowest in energy and the most prominent are 2.4 at 4.3 eV, 3.9 at 4.9 eV, 3.4 at 5.9 eV and 2.4 at 6.6 eV.", "Spin–orbit coupling, which is left out, narrows the band gap by 0.08 eV, and may move the onsets by as much.", "The remaining notes are on the crystal's structure and ground state.", "Its volume ends 6% smaller than in the measured structure from which it began. The calculation leaves out thermal and zero-point expansion."]}, "run_times": {"this_property": ["HSE06 single point with band energies (70 atoms, 12 k-points, bands at 6 k-points): 36 s on 32 vCPUs (AMD EPYC).", "r²SCAN+rVV10 single point with independent-particle optics (70 atoms, 36 k-points, 296 bands, k·p interpolation between the k-points): 1.7 min on 16 vCPUs (Intel Xeon).", "r²SCAN+rVV10 single point with independent-particle optics (70 atoms, 36 k-points, 1 k-point for the optics, 109 empty bands): 42 s on 16 vCPUs (AMD EPYC).", "Together these used 57 vCPU-minutes."]}}